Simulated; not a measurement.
{"formula": "C14H20O2", "space_group": "P-1", "property": "orbital make-up of the electronic states", "method": {"name": "r²SCAN+rVV10, with Löwdin's projections of the states", "program": "our DFT code", "known_error": "In our tests on 61 crystals, our DFT code and VASP agreed within 0.05 eV on a centre and 1 point on a share nine times in ten, but another choice of orbitals often changes a share by 10 to 60% of itself, and typically moves a centre by 0.1 eV, or by 0.3 for an early metal's d and 0.7 for a metal's p."}, "notes": ["Our DFT code projects the states on free atoms' orbitals, made orthogonal by Löwdin's method, and our own script averages over energy, so counts and shares are approximate.", "A shell's centre is the mean energy of the middle 80% of its filled states, over all its element's atoms, and its marks are the means around their 10% and 90% points. Its count includes its share of the bonds, so a formally empty shell has one too.", "What a shell has below the lowest energy that is counted, as in the 2s bands of N, O and F, is left out, so its count can be short.", "Energies are from the valence-band top, and states are counted down to −12 eV. A shell may have gaps between its marks, so its centre is a mean and needn't be a level. Weight in a distant band can pull a mark far out, and the centre too.", "The shares of the highest filled and the lowest empty state are means over any states that are degenerate with them. Those within 0.3 eV can differ, since a flatter band nearby can outweigh that state.", "The rest of the states lies in shells that aren't named, such as most elements' outer s, or in no orbital, as between the atoms.", "The remaining notes are on the crystal's structure and ground state.", "In a crystal of molecules, the gap in r²SCAN+rVV10 was typically 35 to 45% narrower than by G₀W₀ in our tests."], "values": {"filled_shells": {"C 2p": {"electrons_per_atom": 2.9, "centre_eV": -4.12, "lower_mark_eV": -8.5, "upper_mark_eV": -1.1}, "H 1s": {"electrons_per_atom": 0.7, "centre_eV": -4.59, "lower_mark_eV": -9.5, "upper_mark_eV": -1.7}, "O 2p": {"electrons_per_atom": 4.7, "centre_eV": -3.81, "lower_mark_eV": -8.4, "upper_mark_eV": -1.0}}, "shares_within_0.3_eV_of_the_valence_band_top_percent": {"C 2p": 90, "O 2p": 6, "H 1s": 2, "the rest": 1}, "shares_within_0.3_eV_of_the_conduction_band_bottom_percent": {"C 2p": 77, "O 2p": 16, "H 1s": 2, "the rest": 5}, "shares_of_the_highest_filled_state_percent": {"C 2p": 90, "O 2p": 6, "H 1s": 2, "the rest": 1}, "shares_of_the_lowest_empty_state_percent": {"C 2p": 75, "O 2p": 15, "H 1s": 3, "the rest": 6}}, "structure": {"cell": {"a": 4.756, "b": 11.831, "c": 11.608, "alpha": 67.81, "beta": 78.7, "gamma": 87.55}, "sites": [["C", "2i", 0.0322, 0.285, 0.3736], ["C", "2i", 0.0225, 0.5037, 0.7535], ["C", "2i", 0.0864, 0.4086, 0.3452], ["C", "2i", 0.1278, 0.7498, 0.6959], ["C", "2i", 0.1796, 0.5395, 0.8234], ["C", "2i", 0.2069, 0.9419, 0.2906], ["C", "2i", 0.2188, 0.8543, 0.1217], ["C", "2i", 0.2353, 0.6629, 0.796], ["C", "2i", 0.2243, 0.7644, 0.9542], ["C", "2i", 0.2605, 0.4488, 0.4156], ["C", "2i", 0.3725, 0.9645, 0.3798], ["C", "2i", 0.3864, 0.8811, 0.2079], ["C", "2i", 0.3936, 0.7914, 0.04], ["C", "2i", 0.4031, 0.7009, 0.8729], ["H", "2i", 0.0176, 0.592, 0.2263], ["H", "2i", 0.1172, 0.2169, 0.45], ["H", "2i", 0.0139, 0.8845, 0.3444], ["H", "2i", 0.0277, 0.7973, 0.1799], ["H", "2i", 0.1316, 1.0287, 0.2295], ["H", "2i", 0.0329, 0.7077, 1.0115], ["H", "2i", 0.1389, 0.9399, 0.0603], ["H", "2i", 0.1459, 0.8499, 0.8923], ["H", "2i", 0.1698, 0.8461, 0.6721], ["H", "2i", 0.2638, 0.471, 0.9001], ["H", "2i", 0.2453, 1.0101, 0.4378], ["H", "2i", 0.4151, 0.1517, 0.0181], ["H", "2i", 0.4182, 0.2373, 0.1902], ["H", "2i", 0.4915, 0.3957, 0.5429], ["H", "2i", 0.5012, 0.3797, 0.0659], ["H", "2i", 0.4434, 0.8786, 0.4436], ["H", "2i", 0.4242, 0.0603, 0.8495], ["H", "2i", 0.5279, 0.2942, 0.8979], ["H", "2i", 0.5638, 0.0222, 0.3257], ["H", "2i", 0.5327, 0.2044, 0.7314], ["O", "2i", 0.3049, 0.5582, 0.3919], ["O", "2i", 0.3646, 0.3603, 0.5031]], "relaxed_in": "r²SCAN+rVV10", "starting_structure": "a measured one from the Crystallography Open Database"}, "ground_state": {"method": "r²SCAN+rVV10", "program": "our DFT code", "energy_above_hull_meV_per_atom": 87, "magnetic_order": "none"}, "notes_on_the_results": {"notes": ["The remaining notes are on the crystal's structure and ground state.", "Its volume ends 10% smaller than in the measured structure from which it began. The calculation leaves out thermal and zero-point expansion."]}, "run_times": {"this_property": ["Our DFT code, r²SCAN+rVV10 single point with density of states (72 atoms, 54 k-points, 360-point k-mesh for the density of states): 2.2 min on 16 vCPUs (AMD EPYC)."]}}